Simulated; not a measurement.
{"formula": "Gd2OsIrP2O2", "space_group": "P-4m2", "property": "Bader charges", "method": {"name": "r²SCAN, with Bader's analysis of the density", "program": "our DFT code", "known_error": "In our tests on over 100 crystals, our DFT code's and VASP's mean charges of an element differed by 0.01 e in the median, and by about 0.3 e at most, in perchlorates, where our DFT code's match a calculation with all the electrons."}, "notes": ["A Bader charge is not an oxidation state: in a salt it's usually smaller, and in an alloy it also counts how the atoms share the space.", "Our own script averages the atoms' charges, and gives any maximum of the density on a bond between two like atoms of a non-metal or metalloid to those atoms.", "Electrons between the atoms, as in an electride, count as an atom's unless the density has a maximum there.", "The values leave out spin–orbit coupling.", "The remaining notes are on the crystal's structure and ground state.", "r²SCAN can choose the wrong magnetic order in a metal."], "structure": {"cell": {"a": 3.98, "c": 8.079}, "sites": [["Gd", "2g", 0, 0.5, 0.3622], ["Os", "1a", 0, 0, 0], ["Ir", "1b", 0.5, 0.5, 0], ["P", "2g", 0, 0.5, 0.8481], ["O", "1c", 0.5, 0.5, 0.5], ["O", "1d", 0, 0, 0.5]], "relaxed_in": "r²SCAN", "starting_structure": "a calculated one from the Open Quantum Materials Database"}, "values": {"mean_charges_e": {"Gd": 2.05, "Os": -0.21, "Ir": -0.53, "P": -0.32, "O": -1.36}, "mean_basin_volumes_Å3": {"Gd": 15.2, "Os": 18.1, "Ir": 18.7, "P": 17.7, "O": 12.7}}, "ground_state": {"method": "r²SCAN", "program": "our DFT code", "energy_above_hull_meV_per_atom": 0, "magnetic_order": "antiferromagnetic"}, "run_times": {"this_property": ["Our DFT code, r²SCAN single point with Bader charges (8 atoms, 648 k-points, spin-polarised): 89 s on 16 vCPUs (Intel Xeon)."]}}